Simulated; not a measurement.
{"formula": "Tl2SeO4", "space_group": "Pnma", "property": "effective masses", "method": {"name": "r²SCAN without spin–orbit coupling or phonons, as the bare bands' conductivity masses, averaged over each edge's carriers at 300 K", "program": "The DFT code and BoltzTraP2 26.3.1", "known_error": "Our tests don't cover masses that fail their checks, or that are from a gap under 0.1 eV."}, "notes": ["Carrier masses, by BoltzTraP2 on the DFT code's bands in r²SCAN without spin–orbit coupling, whose gap is 3.82 eV. They are averaged over the carriers in all of a band edge's valleys at 300 K, with one relaxation time. Below, k is in the reciprocal axes of the conventional cell. The figures in these notes are only a guide, and aren't given as values.", "The remaining notes are on the crystal's structure and ground state.", "The gap in r²SCAN is typically 20 to 30% too narrow, by our tests.", "With spin–orbit coupling a gap in r²SCAN is usually too narrow, so it needn't be nearer the real one than the gap without."], "caution": "Some of these results are doubtful; see the notes after them.", "structure": {"cell": {"a": 8.008, "b": 5.874, "c": 11.257}, "sites": [["Tl", "4c", 0.0153, 0.25, 0.2226], ["Tl", "4c", 0.3252, 0.25, 0.9186], ["Se", "4c", 0.2933, 0.25, 0.5712], ["O", "4c", 0.2537, 0.25, 0.4265], ["O", "4c", 0.4953, 0.25, 0.5982], ["O", "8d", 0.2077, 0.0176, 0.6277]], "relaxed_in": "r²SCAN", "starting_structure": "a measured one from the Crystallography Open Database"}, "values": {"electron_mass_mₑ": null, "hole_mass_mₑ": null}, "ground_state": {"method": "r²SCAN", "program": "dft", "energy_above_hull_meV_per_atom": 0, "magnetic_order": "none"}, "notes_on_the_results": {"notes": ["Electrons, whose edge lies at a point near k = (0.45, 0.27, 0): 0.54 mₑ along a, 0.70 along c and 2.14 along b, with a harmonic mean of 0.80. Their band comes within 0.02 eV of that edge at a point near k = (0.36, 0, 0), where the gap counts as direct. Their density-of-states mass, with all bands and valleys, is 2.68 mₑ. At the edge's own wavevector, the next band lies 0.03 eV higher. Among the states within 0.1 eV of the edge, that vertical distance falls to zero.", "Holes, whose edge lies at a point near k = (0.36, 0, 0): 1.85 mₑ along c, 2.06 along a and 6.88 along b, with a harmonic mean of 2.56. Their density-of-states mass, with all bands and valleys, is 4.03 mₑ. At the edge's own wavevector, the next band lies 0.14 eV lower. Among the states within 0.1 eV of the edge, that vertical distance falls to zero.", "The interpolation failed our checks on a uniform k-mesh of 108 points, so these masses are from one of 700, with any finer points near the band edges.", "These masses aren't settled, since they fail our usual checks: an interpolated band edge lies 15 meV from the calculated one.", "The remaining notes are on the crystal's structure and ground state.", "The ground state's band edges weren't searched for again with spin–orbit coupling, so its gap with that may be too wide."]}, "run_times": {"this_property": ["r²SCAN single point with band energies, 33 runs (28 atoms, 16 k-points): from 12 s (bands at 28 k-points) to 2.6 min (bands at 697 k-points) on 16 vCPUs, summing to 45 min.", "r²SCAN single point with band energies, 3 runs (28 atoms, 16 k-points, bands at 2 k-points): 17 to 21 s each on 4 vCPUs (AMD EPYC), summing to 56 s.", "BoltzTraP2, band interpolation and Boltzmann transport (28 atoms, 12 bands, 668 irreducible k-points): 17 s on 4 vCPUs (AMD EPYC).", "BoltzTraP2, band interpolation and Boltzmann transport, 2 runs (28 atoms, 12 bands): 48 s (1,848 irreducible k-points) and 7.0 min (5,101 irreducible k-points) on 32 vCPUs.", "Together these used 16 vCPU-hours."]}}